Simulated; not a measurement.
{"formula": "Mg3NiPt2In3", "space_group": "P-62m", "property": "plasma frequency and Fermi velocity", "method": {"name": "r²SCAN", "program": "The DFT code and BoltzTraP2 26.3.1", "known_error": "In our tests on 28 metals, its plasma frequencies missed the measured ones by 13% in the median and were mostly too high, most of all in the magnets Fe and FeSn, at 1.7 and 2.6 times the measured."}, "notes": ["BoltzTraP2 interpolated the bands from 285 irreducible k-points. The sums over the Fermi surface are at 300 K, without spin–orbit coupling. The plasma frequency is Drude's, unscreened. All electrons are taken to have one mean free path λ, which isn't calculated. Correlations that make electrons heavier are left out."], "structure": {"cell": {"a": 7.519, "c": 3.298}, "sites": [["Mg", "3f", 0.3949, 0, 0], ["Ni", "1a", 0, 0, 0], ["Pt", "2d", "1/3", "2/3", 0.5], ["In", "3g", 0.7322, 0, 0.5]], "relaxed_in": "r²SCAN", "starting_structure": "a calculated one from the Alexandria database"}, "values": {"plasma_frequency_eV": 5.23, "rms_fermi_velocity_1e5_m_per_s": 7.75, "resistivity_times_mean_free_path_1e-16_ohm_m2": 15.0, "lowest_plasma_frequency_eV": 4.83, "highest_plasma_frequency_eV": 5.42, "resistivity_times_mean_free_path_along_best_axis_1e-16_ohm_m2": 14.8, "resistivity_times_mean_free_path_along_worst_axis_1e-16_ohm_m2": 15.4}, "ground_state": {"method": "r²SCAN", "program": "dft", "energy_above_hull_meV_per_atom": 52, "magnetic_order": "none"}, "notes_on_the_results": {"notes": ["The plasma frequency is 5.42 eV in the ab plane and 4.83 along c, with a root mean square of 5.23. On their own k-mesh, these sums have 0.31 states per eV and atom at the Fermi level.", "The resistivity times λ is 14.8 × 10⁻¹⁶ Ω m² in the ab plane and 15.4 along c, with a harmonic mean of 15.0."]}, "run_times": {"this_property": ["r²SCAN single point with band energies, 2 runs (9 atoms, 324 k-points): 18 s (bands at 56 k-points) and 35 s (bands at 132 k-points) on 4 vCPUs (AMD EPYC).", "r²SCAN single point with band energies, 3 runs (9 atoms, 324 k-points): from 16 s (bands at 285 k-points) to 21 s (bands at 320 k-points) on 16 vCPUs (AMD EPYC), summing to 58 s.", "BoltzTraP2, band interpolation and Boltzmann transport, 3 runs (9 atoms): from 10 s (7 bands, 132 irreducible k-points) to 18 s (7 bands, 285 irreducible k-points) on 4 vCPUs (Intel Xeon), summing to 39 s.", "Together these used 22 vCPU-minutes."]}}